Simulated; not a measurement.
{"formula": "Mo5B2As", "space_group": "I4/mcm", "property": "orbital make-up of the electronic states", "method": {"name": "r²SCAN, with Löwdin's projections of the states", "program": "our DFT code", "known_error": "In our tests on 61 crystals, our DFT code and VASP agreed within 0.05 eV on a centre and 1 point on a share nine times in ten, but another choice of orbitals often changes a share by 10 to 60% of itself, and typically moves a centre by 0.1 eV, or by 0.3 for an early metal's d and 0.7 for a metal's p."}, "notes": ["Our DFT code projects the states on free atoms' orbitals, made orthogonal by Löwdin's method, and our own script averages over energy, so counts and shares are approximate.", "A shell's centre is the mean energy of the middle 80% of its filled states, over all its element's atoms, and its marks are the means around their 10% and 90% points. Its count includes its share of the bonds, so a formally empty shell has one too.", "Energies are from the Fermi level, and states are counted down to −17 eV. A shell may have gaps between its marks, so its centre is a mean and needn't be a level. Weight in a distant band can pull a mark far out, and the centre too.", "Densities of states are of both spins, and are converged to about 5%, except beside narrow peaks and in dips. Those at the Fermi level are averaged over about 0.1 eV, so beside a steep edge they take in its tail.", "The rest of the states lies in shells that aren't named, such as most elements' outer s, or in no orbital, as between the atoms. Most metals' empty p shells aren't projected on, so their neighbours' counts and shares take in part of that weight."], "values": {"filled_shells": {"Mo 4d": {"electrons_per_atom": 5.2, "centre_eV": -3.39, "lower_mark_eV": -6.9, "upper_mark_eV": -0.7}, "B 2p": {"electrons_per_atom": 2.4, "centre_eV": -4.54, "lower_mark_eV": -7.4, "upper_mark_eV": -2.2}, "As 4s": {"electrons_per_atom": 1.4, "centre_eV": -13.37, "lower_mark_eV": -13.7, "upper_mark_eV": -9.2}, "As 4p": {"electrons_per_atom": 3.4, "centre_eV": -5.71, "lower_mark_eV": -7.1, "upper_mark_eV": -3.4}}, "states_at_the_fermi_level_per_eV_per_atom": 0.63, "mean_states_per_eV_per_atom_in_ranges_from_the_fermi_level": {"−1.5 to 0 eV": 0.44, "−0.3 to 0 eV": 0.6, "0 to 0.3 eV": 0.75, "0 to 1.5 eV": 0.77}, "shares_at_the_fermi_level_percent": {"Mo 4d": 91, "B 2p": 4, "As 4p": 2, "As 4s": 1, "the rest": 4}, "states_at_the_fermi_level_per_eV_per_atom_of_its_element": {"Mo 4d": 0.92, "B 2p": 0.092, "As 4s": 0.027, "As 4p": 0.086}}, "structure": {"cell": {"a": 6.057, "c": 11.187}, "sites": [["Mo", "4c", 0, 0, 0], ["Mo", "16l", 0.1615, 0.6615, 0.1366], ["B", "8h", 0.3775, 0.8775, 0], ["As", "4a", 0, 0, 0.25]], "relaxed_in": "r²SCAN", "starting_structure": "a calculated one from the Alexandria database"}, "ground_state": {"method": "r²SCAN", "program": "our DFT code", "energy_above_hull_meV_per_atom": 53, "magnetic_order": "none"}, "notes_on_the_results": {"notes": ["Within 1.5 eV of the Fermi level the density of states, per eV and atom and averaged over about 0.1 eV, is highest (1.09) at +1.10 eV. Within 1.5 eV of the Fermi level it is lowest (0.18) at the lower end of that range."]}, "run_times": {"this_property": ["Our DFT code, r²SCAN single point with density of states (16 atoms, 7×7×7 k-mesh, 13×13×13 k-mesh for the density of states): 27 s on 16 vCPUs (AMD EPYC)."]}}